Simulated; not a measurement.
{"formula": "B", "space_group": "Pnnm", "property": "core-level binding energy in X-ray photoemission", "of": {"line": "B 1s"}, "method": {"name": "HSE06 without the valence electrons' spin–orbit coupling, with a core electron taken out of one atom in a supercell of 112 atoms, and the valence electrons relaxed (ΔSCF)", "program": "dft", "known_error": "In our tests without moments, this calculation in HSE06 missed 25 measured lines of B to Ti by 0.45 eV on average, mostly on the low side."}, "notes": ["The hole leaves the supercell charged. The DFT code adds 0.21 eV for its periodic images, with the electrons' permittivity of 8.8 to 14.7 that it gives in r²SCAN.", "Counted from the valence band's top, an energy tells as much of that top as of the atom's charge, and a spectrum that is counted from the Fermi level would lie higher.", "The sites of B are numbered as the structure lists them, and a value without a site is the mean over its atoms.", "The energies are the calculation's own, with no measured line to set their scale. In the supercell, the DFT code's search for a lower state of the electrons was off. Satellites, vibrations and surfaces are left out.", "The remaining notes are on the crystal's structure and ground state.", "A real form can lie above another if it is made at high pressure or temperature. DFT can also misrank two forms, as r²SCAN puts rutile above anatase, and hcp Co above bcc.", "The gap in r²SCAN is typically 20 to 30% too narrow, by our tests."], "caution": "The crystal's structure or ground state is in some doubt; see the notes after the results.", "values": {"binding_energy_from_the_valence_band_top_eV": 187.05, "binding_energy_from_the_valence_band_top_by_site_eV": {"B1": 186.26, "B2": 187.12, "B3": 186.19, "B4": 187.57, "B5": 187.33}, "counted_from": "the valence band's top"}, "structure": {"cell": {"a": 5.032, "b": 5.6, "c": 6.935}, "sites": [["B", "4g", 0.1479, 0.2292, 0], ["B", "4g", 0.3302, 0.9807, 0], ["B", "4g", 0.3357, 0.4924, 0], ["B", "8h", 0.1531, 0.4072, 0.2081], ["B", "8h", 0.1606, 0.7192, 0.1253]], "relaxed_in": "r²SCAN", "starting_structure": "a calculated one from the Materials Project"}, "ground_state": {"method": "r²SCAN", "program": "dft", "energy_above_hull_meV_per_atom": 29, "magnetic_order": "none"}, "notes_on_the_results": {"notes": ["The same calculation in plain r²SCAN gives a mean of 187.82 eV. Part of that difference is the core's own, and alike in all of the element's crystals.", "The energies include +0.09 eV, by which a finer search of the k-points moves their zero in the ground state's own functional.", "The remaining notes are on the crystal's structure and ground state.", "Another structure of this formula, a measured one (COD 9017847) in space group R-3m, lies 29 meV per atom below the crystal."]}, "run_times": {"this_property": ["HSE06 single point (28 atoms, 32 k-points): 12 s on 16 vCPUs (AMD EPYC).", "r²SCAN DFPT permittivity and Born charges with their ground state (28 atoms, 96 k-points, further k-points of its own for the field's response): 34 s on 16 vCPUs (AMD EPYC).", "pydefect, image-charge correction: 2 s on 4 vCPUs (AMD EPYC).", "HSE06 ΔSCF core-level binding energy from a ground state and a spin-polarised core-hole run, 5 runs (112 atoms, 2×2×2 k-mesh): 9.7 to 21 min each on 32 vCPUs (AMD EPYC), summing to 71 min.", "r²SCAN single point (28 atoms, 32 k-points): 7 s on 4 vCPUs (AMD EPYC).", "r²SCAN ΔSCF core-level binding energy from a ground state and a spin-polarised core-hole run, 5 runs (112 atoms, 2×2×2 k-mesh): 49 to 80 s each on 16 vCPUs (AMD EPYC), summing to 4.8 min.", "Together these used 39 vCPU-hours."]}}